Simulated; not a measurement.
{"formula": "Sr3Pd4Sn4", "space_group": "Immm", "property": "electric field gradients and quadrupole couplings", "method": {"name": "r²SCAN", "program": "our DFT code", "known_error": "In our tests on 74 crystals, 83 quadrupole couplings of various elements lay typically 10% from the measured ones, and within 25% four times in five, though small ones can be far off."}, "notes": ["The gradients are for atoms at rest. Vzz is the tensor's principal value of largest size. A coupling is the size of eQVzz/h, for the isotope's tabulated quadrupole moment Q (Stone, IAEA, INDC(NDS)-0833, 2021). A site's number counts its element's sites in the structure's order.", "Spin–orbit coupling is left out, which can move the gradients at and beside Sn. In our tests it moved some heavy elements' by next to nothing, and Bi's in Bi₂Se₃ by over half."], "caution": "Some of these results are doubtful; see the notes after them.", "structure": {"cell": {"a": 4.665, "b": 4.623, "c": 26.427}, "sites": [["Sr", "2a", 0, 0, 0], ["Sr", "4j", 0.5, 0, 0.351], ["Pd", "4i", 0, 0, 0.2486], ["Pd", "4j", 0.5, 0, 0.1012], ["Sn", "4i", 0, 0, 0.447], ["Sn", "4j", 0.5, 0, 0.2009]], "relaxed_in": "r²SCAN", "starting_structure": "a calculated one from the Open Quantum Materials Database"}, "values": {"sites": {"Sr1": {"Vzz_1e21_V_per_m2": -1.59, "asymmetry": 0.27, "isotope": "87Sr", "quadrupole_coupling_size_MHz": 11.8, "highest_NQR_line_MHz": 1.95}, "Sr2": {"Vzz_1e21_V_per_m2": 1.15, "asymmetry": 0.17, "isotope": "87Sr", "quadrupole_coupling_size_MHz": 8.46, "highest_NQR_line_MHz": 1.41}, "Pd1": {"Vzz_1e21_V_per_m2": 4.17, "asymmetry": 0.03, "Vzz_axis": "along c", "isotope": "105Pd", "quadrupole_coupling_size_MHz": 66.5, "highest_NQR_line_MHz": 20.0}, "Pd2": {"Vzz_1e21_V_per_m2": 7.38, "asymmetry": 0.32, "Vzz_axis": "along a", "isotope": "105Pd", "quadrupole_coupling_size_MHz": 118, "highest_NQR_line_MHz": 34.7}, "Sn1": {"Vzz_1e21_V_per_m2": -6.68, "asymmetry": 0.21}, "Sn2": {"Vzz_1e21_V_per_m2": 2.48, "asymmetry": 0.55}}}, "ground_state": {"method": "r²SCAN", "program": "our DFT code", "energy_above_hull_meV_per_atom": 27, "magnetic_order": "none"}, "notes_on_the_results": {"notes": ["By Löwdin's projections, Pd1's d orbitals hold 9.37 electrons, and dxy + dx²−y² − (dxz + dyz)/2 − dz² is −0.04, with z along the axis of Vzz; Pd2's d orbitals hold 9.42 electrons, and dxy + dx²−y² − (dxz + dyz)/2 − dz² is −0.13, with z along the axis of Vzz. These counts move charge from anions to cations, so they compare only between sites with like neighbours, and to about 0.03 electron. A positive imbalance makes Vzz more positive, but uneven p orbitals, which aren't counted, often outweigh it.", "The gradient at Pd1 and Pd2 is what is left of large parts that cancel. In our repeats of gradients over 0.3 × 10²¹ V/m² that passed our other checks, our DFT code's and VASP's sizes differed by over a quarter at 3 of 36 sites of Pd and 12 of 55 of Pt.", "At Sr1, Sr2, Sn1 and Sn2, a coarser mesh of k-points may change the gradient by up to a quarter, or by 0.04 × 10²¹ V/m² where it is small."]}, "run_times": {"this_property": ["Our DFT code, r²SCAN single point with electric field gradients (11 atoms, 675 k-points): 20 s on 16 vCPUs (AMD EPYC).", "Our DFT code, r²SCAN single point with electric field gradients (11 atoms, 324 k-points): 43 s on 4 vCPUs (AMD EPYC).", "Our DFT code, r²SCAN single point (11 atoms, 324 k-points): 59 s on 4 vCPUs (AMD EPYC).", "Together these used 12 vCPU-minutes."]}}